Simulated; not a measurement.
{"formula": "YSc2Ir", "space_group": "Pnma", "property": "electric field gradients and quadrupole couplings", "method": {"name": "r²SCAN", "program": "dft", "known_error": "These runs use the DFT code's usual PAW data, as the ground state did."}, "notes": ["The gradients are for atoms at rest. Vzz is the tensor's principal value of largest size. A coupling is the size of eQVzz/h, for the isotope's tabulated quadrupole moment Q (Stone, IAEA, INDC(NDS)-0833, 2021).", "Spin–orbit coupling is left out, which can move the gradients at and beside Ir. In our tests it moved some heavy elements' by next to nothing, and Bi's in Bi₂Se₃ by over half.", "The gradients are those of the magnetic state, whose order, uneven filling of the orbitals or slight distortion can give a site a gradient or an asymmetry that the structure's symmetry forbids. Where it makes a site's atoms differ, the largest is given. An NQR line leaves out the hyperfine field of that order, which would split it."], "caution": "Some of these results are doubtful; see the notes after them.", "values": {"sites": {"Y": {"Vzz_1e21_V_per_m2": 6.03, "asymmetry": 0.92}, "Sc": {"Vzz_1e21_V_per_m2": 3.36, "asymmetry": 0.88, "isotope": "45Sc", "quadrupole_coupling_size_MHz": 17.9, "highest_NQR_line_MHz": 3.51}, "Ir": {"Vzz_1e21_V_per_m2": 29.8, "asymmetry": 0.0, "Vzz_axis": "at 38° to its shortest bond (to Sc)", "isotope": "191Ir", "quadrupole_coupling_size_MHz": 588, "highest_NQR_line_MHz": 294}}}, "structure": {"cell": {"a": 7.091, "b": 8.65, "c": 6.057}, "sites": [["Y", "4c", 0.0329, 0.25, 0.1189], ["Sc", "8d", 0.1715, 0.0623, 0.6627], ["Ir", "4c", 0.3839, 0.25, 0.9318]], "relaxed_in": "r²SCAN", "starting_structure": "a calculated one from the Alexandria database"}, "ground_state": {"method": "r²SCAN", "program": "dft", "energy_above_hull_meV_per_atom": 48, "magnetic_order": "ferromagnetic", "kind_of_order_is_decided_in_this_method": false}, "notes_on_the_results": {"notes": ["Among the atoms of Ir, Vzz lies along 2 different directions.", "By Löwdin's projections in the DFT code, Ir's d orbitals hold 8.18 electrons, and dxy + dx²−y² − (dxz + dyz)/2 − dz² is 0.00, with z along the axis of Vzz. These counts move charge from anions to cations, so they compare only between sites with like neighbours, and to about 0.03 electron. A positive imbalance makes Vzz more positive, but uneven p orbitals, which aren't counted, often outweigh it.", "The gradient at Ir is less sure than the known error says.", "At Y and Sc, a coarser mesh of k-points may change the gradient by up to a quarter, or by 0.04 × 10²¹ V/m² where it is small.", "Where the asymmetry is near 1, Vzz's sign and axis say little.", "The remaining notes are on the crystal's structure and ground state.", "DFT often gives a metal weak moments that the real one lacks, so this one's may not be real."]}, "run_times": {"this_property": ["r²SCAN single point with electric field gradients (16 atoms, 540 k-points, spin-polarised): 6.4 min on 16 vCPUs (Intel Xeon).", "r²SCAN single point with electric field gradients on a coarser k-mesh as a check (16 atoms, 240 k-points, spin-polarised): 2.6 min on 16 vCPUs (Intel Xeon).", "r²SCAN single point (16 atoms, 240 k-points, spin-polarised): 2.4 min on 16 vCPUs (Intel Xeon).", "Together these used 3.0 vCPU-hours."]}}